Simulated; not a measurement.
{"stack_from_the_bottom_up": "W(110) | about 7.5 O atoms per nm² | Cu(111)", "subject": "The electrical resistance and the adhesion of a join that holds foreign atoms, such as an etch, a precursor or the air leaves, as at the floor of a via in a chip's wiring.", "series": ["W(110) | about 7.5 O atoms per nm² | another conductor (what changes is that conductor, and with it the match of the lattices)", "Cu(111) | about 7.5 O atoms per nm² | another conductor (what changes is that conductor, and with it the match of the lattices)", "O between W(110) and Cu(111) (what changes is its amount)", "About 7.5 foreign atoms per nm² between W(110) and Cu(111) (what changes is their element)"], "method": {"structure": "Plane-wave PAW r²SCAN in our DFT code, at 0 K, with a smooth cutoff centred on 540 eV and no spin–orbit coupling. The slab has 164 atoms and 100 Å², with vacuum beyond it and a dipole correction. Its crystals share one plane lattice, at which each bulk was relaxed along the normal. Each lead's outer planes keep that bulk's spacing, and the upper ones move as one block. The rest was relaxed with 10 k-points in the plane and 0.2 eV of Gaussian smearing, without spin.", "search": "The learned potentials PET-MAD-XS and PET-MAD proposed forms, in 1,665 relaxations and short anneals. Those varied each crystal's translation and twin, the foreign atoms' places, and the number of each lead's atoms at its face (by whole formula units), which come from or go to its bulk. 3 of 4 independent searches ended within 0.01 J/m² of PET-MAD's lowest. r²SCAN relaxed 13 forms, and the lowest that kept both leads' crystals whole is given. The faces, their orientation and the repeat were chosen, and the foreign atoms were kept at the join and from forming a gas's molecules, so their loss wasn't tried.", "resistance": "Landauer transmission at zero bias between two semi-infinite perfect crystals, from plane-wave PAW DFT in our DFT code, in r²SCAN, PBEsol, LAK (the meta-GGA of Lebeda, Aschebrock and Kümmel) and PBEsol+SOC (with spin–orbit coupling), all on one structure. The junction's potential comes from a slab of 324 atoms, with about 15 Å or more of each crystal, k-points that span 38 Å or more, a Gaussian smearing of 0.1 eV and no search for lower electronic states. Each crystal's potential comes from a bulk run of its own. The plane waves fade out smoothly around 540 eV in r²SCAN, 510 eV in PBEsol, 570 eV in LAK and 510 eV in PBEsol+SOC. The conductance per area, G, is averaged over the electrons' energies at 300 K, with the atoms at rest, and is summed over 62 inequivalent k-points in r²SCAN, on a fixed mesh of 12×10. With G₁ and G₂ the perfect crystals' ballistic conductances, the specific resistance is 1/G − (1/G₁ + 1/G₂)/2, a formula that takes the arriving electrons' directions to be randomised. 1 fΩ m² is 10⁻¹⁵ Ω m².", "adhesion": "The work of separation is the least that was found for a cut at the join, with the foreign atoms free to take any place on either face, so a fast crack may need more. The leads' atoms only relax after each such move, though that can rebuild a face. None comes from or goes to the bulk on parting, so the faces keep any vacancies of the join. The potentials relaxed 876 partings, and r²SCAN their best 4. Those came from two independent searches, whose works agreed within 0.01 J/m². They tried other places for the foreign atoms only in cuts that ran among them or within about a plane of the nearest, though then from any depth, and only relaxed the other cuts. Each half keeps the stack's plane lattice, and was shaken and relaxed by r²SCAN, with no other search for reconstructions. The energies are single points with 18 k-points and 0.15 eV of smearing, extrapolated to none, each with a search for lower electronic states, which tries other magnetic orders in r²SCAN only. PBEsol and RPBE use r²SCAN's structures, scaled evenly to their own mean volume of the two leads."}, "checks_and_errors": {"resistance": "This method missed its lab check. On sharp joins of 27 pairs of elemental metals, the main method differed from the resistances measured in cold, mostly sputtered multilayers by a factor of 1.8 on average, with 16 too high, and several off by over threefold. A magnet counted by a quarter of the sum of its two spins' resistances. Without the 4 pairs that mix most in those samples the mean factor was 1.6. Where two pairs' measurements differ by over 75%, it ordered them rightly 83% of the time. Through a layer of h-BN it was many orders of magnitude under the one measurement, whose transferred sheet may not have been in clean contact. We found no usable measurement for a conducting liner, a residue or a compound's join. As a second code, SIESTA with TBtrans repeated 88 of our smaller junctions in PBEsol, on the same structures and by the same formula. Of those, 53 had a liner or residue, and 81 were drawn at random. It gave no result on 2 more. It hadn't finished 2 more. Our DFT code's whole resistance differed from SIESTA's by a median 1.9%, and by at most 17%.", "adhesion": "Works of adhesion missed our lab check, on 12 similar pairs, nearly all with Cu. Clean cells at 0 K differed from the measurements, most of which were made hot, by 99% of their size on average (10 too high).", "our_tests_of_these_stacks": "In 12 stacks, longer leads with refined k-points moved the resistance by under 4%, but by 9% through graphene. In eight, denser k-points moved the work by under 1%. The structure is far less sure. Nearly tied forms have differed twofold in resistance. In ten such joins a repeat of 1.6 to 2 times the area, with nearly the same amount, changed the resistance by a median 11% and by up to 33%. It changed the work by a median 11% and by up to 43%, except that the weakest join's doubled. Those changes include any misses of the searches. In 12 drawn at random, a search of twice the effort from another seed ended over 0.01 J/m² lower twice and higher twice, by up to 0.09 J/m² (about 4% of a typical work). ", "limits": "A join with foreign atoms is in the lowest form that was found with the conductors' faces free to rearrange, and not as a process would leave it. Leads of one conductor are aligned or twinned, so their clean join has no ordinary grain boundary and little or no resistance, whereas two conductors' has its own. The repeat is too small for wide islands. Semilocal functionals can make an oxide or a halide conduct too well."}, "layers_in_r²SCAN": {"lower W": {"crystal": "bcc", "surface_cells": 14, "principal_strains_in_the_plane_percent": [1.3, -1.1], "strain_along_the_normal_percent": 0.0}, "O": {"atoms": {"O": 7}, "atoms_per_nm2": 7.0, "range_of_their_heights_A": 0.1}, "upper Cu": {"crystal": "fcc", "surface_cells": 18, "principal_strains_in_the_plane_percent": [1.2, -1.3], "strain_along_the_normal_percent": 0.0, "least_angle_between_its_closest_rows_and_those_of_the_crystal_below_deg": 6}, "atoms_added_to_the_lower_and_the_upper_lead's_perfect_face": [0, -3]}, "resistance": {"by_method": {"r²SCAN": {"specific_resistance_fOhm_m2": 1.81, "conductance_per_fOhm_m2": 0.347, "perfect_crystal's_ballistic_conductance_per_fOhm_m2": {"lower W": 0.806, "upper Cu": 1.12}, "percent_of_channels_reflected": {"lower W": 56.9, "upper Cu": 68.9}, "percent_that_must_reflect_for_want_of_a_channel_at_the_same_wavevector_of_this_cell": {"lower W": 4.0, "upper Cu": 31.0}, "change_in_the_resistance_on_every_other_k_point_percent": 1.1}, "PBEsol": {"specific_resistance_fOhm_m2": 1.67, "conductance_per_fOhm_m2": 0.3729, "perfect_crystal's_ballistic_conductance_per_fOhm_m2": {"lower W": 0.884, "upper Cu": 1.12}, "percent_of_channels_reflected": {"lower W": 57.8, "upper Cu": 66.6}, "percent_that_must_reflect_for_want_of_a_channel_at_the_same_wavevector_of_this_cell": {"lower W": 6.0, "upper Cu": 25.0}, "change_in_the_resistance_on_every_other_k_point_percent": 1.5}, "LAK": {"specific_resistance_fOhm_m2": 1.99, "conductance_per_fOhm_m2": 0.3174, "perfect_crystal's_ballistic_conductance_per_fOhm_m2": {"lower W": 0.7, "upper Cu": 1.12}, "percent_of_channels_reflected": {"lower W": 54.7, "upper Cu": 71.6}, "percent_that_must_reflect_for_want_of_a_channel_at_the_same_wavevector_of_this_cell": {"lower W": 1.0, "upper Cu": 38.0}, "change_in_the_resistance_on_every_other_k_point_percent": 0.9}, "PBEsol+SOC": {"specific_resistance_fOhm_m2": 1.9, "conductance_per_fOhm_m2": 0.3316, "perfect_crystal's_ballistic_conductance_per_fOhm_m2": {"lower W": 0.75, "upper Cu": 1.12}, "percent_of_channels_reflected": {"lower W": 55.8, "upper Cu": 70.3}, "percent_that_must_reflect_for_want_of_a_channel_at_the_same_wavevector_of_this_cell": {"lower W": 3.0, "upper Cu": 35.0}, "change_in_the_resistance_on_every_other_k_point_percent": -1.9}}, "range_across_methods_as_percent_of_their_mean": 17.4, "what_it_adds_to_a_via_of_10_by_10_nm_in_r²SCAN_ohm": 18.1}, "adhesion": {"the weakest cut": {"work_of_separation_J_m2": {"r²SCAN": 1.96, "PBEsol": 2.03, "RPBE": 1.21}, "O_atoms_on_each_half": {"lower": 7, "upper": 0}, "outer_layers_of_each_relaxed_half_ending_at_its_face": {"lower": "14 W / 14 W / 7 O", "upper": "18 Cu / 18 Cu / 15 Cu"}, "work_functions_of_the_parted_faces_in_r²SCAN_eV": {"lower half": 5.15, "upper half": 4.63}}}, "other_low_forms": [{"r²SCAN_energy_over_the_given_form_J_m2": 0.004, "atoms_added_to_the_lower_and_the_upper_lead's_perfect_face": [0, -4], "r²SCAN_specific_resistance_fOhm_m2": 1.86}, {"r²SCAN_energy_over_the_given_form_J_m2": 0.007, "atoms_added_to_the_lower_and_the_upper_lead's_perfect_face": [0, -4], "r²SCAN_specific_resistance_fOhm_m2": 1.79}], "with_copper_for_comparison": {"Cu(111) | about 7.5 O atoms per nm² | Cu(111)": {"specific_resistance_fOhm_m2": {"r²SCAN": 1.27, "PBEsol": 1.19, "LAK": 1.32}, "work_of_separation_J_m2": {"r²SCAN": 1.55, "PBEsol": 1.49, "RPBE": 0.67}}}, "bonds_and_charges_in_r²SCAN": {"O": {"its_atoms": {"O": {"atoms": 7, "mean_bader_charge_e": -1.18}}, "their_neighbours": {"O-O": {"shortest_A": 2.64}, "O-Cu": {"shortest_A": 1.93, "within_2.38_A": {"for_each_atom": 1.1, "mean_A": 1.97}}, "O-W": {"shortest_A": 1.99, "within_2.53_A": {"for_each_atom": 3.0, "mean_A": 2.08}}}, "the_leads'_atoms_that_it_touches_beyond_that_range": {"W": {"atoms": 11, "mean_bader_charge_e": 0.59}, "Cu": {"atoms": 8, "mean_bader_charge_e": 0.2}}}, "the leads' deeper relaxed planes": {"lower W": {"W": {"atoms": 28, "mean_bader_charge_e": 0.02}}, "upper Cu": {"Cu": {"atoms": 36, "mean_bader_charge_e": 0.0}}}, "net_bader_charge_e_per_nm2": {"O": -8.3}}, "notes": ["From the bottom up, the repeat's layers of atoms around the O are 14 W / 14 W / 7 O / 15 Cu (over 0.6 Å) / 18 Cu, with 2.2, 1.2, 1.4 and 2.1 Å between their mean heights. The plane there that the fewest bonds between the leads' atoms cross has 77% as many as in the lower crystal, counting a bond as fading from 2.82 to 3.15 Å."], "structure": {"about": "The relaxed slab. Its first 28 atoms and its next 36 are perfect crystal, which the lower and the upper lead continue.", "cell_A": [[8.8611, 0.0, 0.0], [-2.2153, 11.2348, 0.0], [0.0, 0.0, 34.0]], "atoms_A": [["W", 6.646, 4.815, 8.741], ["W", 0.0, 3.21, 8.741], ["W", 2.215, 1.605, 8.741], ["W", 4.431, 0.0, 8.741], ["W", 4.431, 9.63, 8.741], ["W", 6.646, 8.025, 8.741], ["W", 0.0, 6.42, 8.741], ["W", 2.215, 4.815, 8.741], ["W", 4.431, 3.21, 8.741], ["W", 6.646, 1.605, 8.741], ["W", 0.0, 0.0, 8.741], ["W", 0.0, 9.63, 8.741], ["W", 2.215, 8.025, 8.741], ["W", 4.431, 6.42, 8.741], ["W", 6.646, 3.21, 6.5], ["W", 0.0, 1.605, 6.5], ["W", 2.215, 0.0, 6.5], ["W", 2.215, 9.63, 6.5], ["W", 4.431, 8.025, 6.5], ["W", 6.646, 6.42, 6.5], ["W", 0.0, 4.815, 6.5], ["W", 2.215, 3.21, 6.5], ["W", 4.431, 1.605, 6.5], ["W", 6.646, 0.0, 6.5], ["W", 6.646, 9.63, 6.5], ["W", 0.0, 8.025, 6.5], ["W", 2.215, 6.42, 6.5], ["W", 4.431, 4.815, 6.5], ["Cu", 4.644, 5.091, 24.279], ["Cu", 2.428, 6.339, 24.279], ["Cu", 0.213, 7.587, 24.279], ["Cu", 6.859, 8.835, 24.279], ["Cu", 4.644, 10.084, 24.279], ["Cu", 4.644, 0.097, 24.279], ["Cu", 2.428, 1.346, 24.279], ["Cu", 0.213, 2.594, 24.279], ["Cu", 6.859, 3.842, 24.279], ["Cu", 6.859, 6.339, 24.279], ["Cu", 4.644, 7.587, 24.279], ["Cu", 2.428, 8.835, 24.279], ["Cu", 0.213, 10.084, 24.279], ["Cu", 0.213, 0.097, 24.279], ["Cu", 6.859, 1.346, 24.279], ["Cu", 4.644, 2.594, 24.279], ["Cu", 2.428, 3.842, 24.279], ["Cu", 0.213, 5.091, 24.279], ["Cu", 6.092, 5.091, 26.344], ["Cu", 3.877, 6.339, 26.344], ["Cu", 1.662, 7.587, 26.344], ["Cu", -0.554, 8.835, 26.344], ["Cu", 6.092, 10.084, 26.344], ["Cu", 6.092, 0.097, 26.344], ["Cu", 3.877, 1.346, 26.344], ["Cu", 1.662, 2.594, 26.344], ["Cu", -0.554, 3.842, 26.344], ["Cu", -0.554, 6.339, 26.344], ["Cu", 6.092, 7.587, 26.344], ["Cu", 3.877, 8.835, 26.344], ["Cu", 1.662, 10.084, 26.344], ["Cu", 1.662, 0.097, 26.344], ["Cu", 8.307, 1.346, 26.344], ["Cu", 6.092, 2.594, 26.344], ["Cu", 3.877, 3.842, 26.344], ["Cu", 1.662, 5.091, 26.344], ["W", 6.573, 9.616, 15.545], ["W", -0.067, 8.008, 15.394], ["W", 2.116, 6.416, 15.369], ["W", 4.354, 4.816, 15.397], ["W", 6.477, 3.236, 15.524], ["W", -0.072, 1.647, 15.537], ["W", -0.073, 11.218, 15.503], ["W", 2.138, 9.594, 15.545], ["W", 4.361, 8.014, 15.398], ["W", 6.552, 6.376, 15.377], ["W", -0.092, 4.859, 15.361], ["W", 2.22, 3.211, 15.432], ["W", 4.365, 1.588, 15.498], ["W", 6.602, -0.006, 15.506], ["W", 6.629, 8.049, 13.211], ["W", -0.02, 6.441, 13.184], ["W", 2.195, 4.792, 13.196], ["W", 4.42, 3.183, 13.216], ["W", 6.618, 1.597, 13.272], ["W", 8.83, 0.01, 13.263], ["W", -0.024, 9.654, 13.247], ["W", 2.202, 8.05, 13.205], ["W", 4.41, 6.416, 13.21], ["W", 6.627, 4.79, 13.196], ["W", -0.029, 3.191, 13.237], ["W", 2.188, 1.585, 13.245], ["W", 4.403, 0.002, 13.261], ["W", 4.41, 9.649, 13.254], ["W", 6.637, 6.421, 10.976], ["W", -0.004, 4.808, 10.969], ["W", 2.21, 3.197, 10.983], ["W", 4.432, 1.595, 10.993], ["W", 6.642, 0.002, 10.993], ["W", 6.642, 9.641, 10.992], ["W", -0.003, 8.038, 10.975], ["W", 2.215, 6.422, 10.974], ["W", 4.425, 4.805, 10.972], ["W", 6.646, 3.197, 10.985], ["W", -0.005, 1.593, 10.991], ["W", 2.215, 0.003, 10.993], ["W", 2.214, 9.64, 10.99], ["W", 4.429, 8.034, 10.98], ["Cu", 2.508, 8.871, 18.287], ["Cu", 4.791, 5.097, 18.292], ["Cu", 4.735, 0.065, 17.676], ["Cu", 6.955, 8.861, 18.269], ["Cu", 6.929, 1.407, 17.712], ["Cu", 2.573, 3.808, 18.293], ["Cu", 4.767, 7.612, 18.307], ["Cu", 0.364, 7.475, 18.299], ["Cu", 4.759, 10.024, 17.809], ["Cu", 0.324, 9.974, 17.792], ["Cu", 0.3, 0.056, 17.668], ["Cu", 0.287, 2.49, 18.279], ["Cu", 6.966, 3.856, 18.285], ["Cu", 4.778, 2.673, 17.853], ["Cu", 2.559, 1.362, 17.724], ["Cu", 1.726, 5.098, 20.193], ["Cu", -0.477, 6.3, 20.224], ["Cu", 6.208, 7.56, 20.239], ["Cu", 3.984, 8.851, 20.212], ["Cu", 1.707, 10.131, 20.097], ["Cu", 1.696, 0.093, 19.87], ["Cu", 8.326, 1.294, 20.102], ["Cu", 6.166, 2.559, 20.095], ["Cu", 3.998, 3.829, 20.215], ["Cu", 3.94, 6.334, 20.228], ["Cu", 1.768, 7.576, 20.251], ["Cu", -0.422, 8.827, 20.173], ["Cu", 6.143, 10.089, 20.101], ["Cu", 6.13, 0.079, 19.898], ["Cu", 3.938, 1.355, 19.921], ["Cu", 1.771, 2.562, 20.192], ["Cu", -0.44, 3.827, 20.23], ["Cu", 6.199, 5.092, 20.256], ["Cu", 3.197, 5.075, 22.247], ["Cu", 0.99, 6.333, 22.253], ["Cu", -1.223, 7.595, 22.25], ["Cu", 5.42, 8.847, 22.247], ["Cu", 3.176, 10.098, 22.192], ["Cu", 3.152, 0.113, 22.115], ["Cu", 0.954, 1.321, 22.179], ["Cu", 7.61, 2.561, 22.222], ["Cu", 5.418, 3.806, 22.251], ["Cu", 5.414, 6.332, 22.265], ["Cu", 3.204, 7.594, 22.26], ["Cu", 0.984, 8.865, 22.246], ["Cu", -1.242, 10.098, 22.168], ["Cu", 7.581, 0.082, 22.157], ["Cu", 5.381, 1.323, 22.118], ["Cu", 3.207, 2.565, 22.22], ["Cu", 0.991, 3.816, 22.249], ["Cu", 7.635, 5.074, 22.26], ["O", 2.766, 4.886, 16.65], ["O", 5.013, 6.391, 16.702], ["O", 0.591, 3.393, 16.6], ["O", 7.263, 4.875, 16.667], ["O", 0.575, 6.435, 16.658], ["O", 7.222, 7.864, 16.626], ["O", 2.806, 7.864, 16.653]]}, "run_times": ["r²SCAN relaxation of a bulk crystal, in our DFT code, 2 runs (1 atoms): 5 s each on 8 vCPUs (AMD EPYC).", "r²SCAN relaxation of the bulk crystals on their common plane lattice, in our DFT code (1 atoms): 42 s on 16 vCPUs (Intel Xeon 6975P-C).", "search for the stack's forms with the learned potentials PET-MAD-XS and PET-MAD, 4 runs (163 to 166 atoms): 2,762 to 8,039 s each on 16 vCPUs (AMD EPYC).", "r²SCAN relaxation of the stack, in our DFT code, 13 runs (162 to 167 atoms): 485 to 3,268 s each on 32 vCPUs (AMD EPYC, AMD EPYC 9755, Intel Xeon).", "r²SCAN single point of a strained bulk crystal, in our DFT code (1 atoms): 74 s on 16 vCPUs (Intel Xeon).", "r²SCAN single point, in our DFT code, 4 runs (77 to 164 atoms): 689 to 7,395 s each on 32 vCPUs (AMD EPYC, Intel Xeon).", "search for the weakest cut with the learned potentials PET-MAD-XS and PET-MAD, 2 runs (164 atoms): 404 to 413 s each on 16 vCPUs (AMD EPYC).", "r²SCAN relaxation of one of the parted halves, in our DFT code, 8 runs (77 to 87 atoms): 110 to 855 s each on 16 vCPUs (AMD EPYC, Intel Xeon).", "r²SCAN single point, in our DFT code, in which at least one calculation stopped for want of memory: 1,005 s on 16 vCPUs (Intel Xeon).", "PBEsol relaxation of a bulk crystal, in our DFT code (1 atoms): 5 s on 16 vCPUs (AMD EPYC).", "PBEsol relaxation of a bulk crystal, in our DFT code (1 atoms): 4 s on 8 vCPUs (AMD EPYC).", "PBEsol single point, in our DFT code, in which at least one calculation stopped for want of memory: 168 s on 16 vCPUs (AMD EPYC).", "PBEsol single point, in our DFT code (77 atoms): 522 s on 32 vCPUs (Intel Xeon).", "RPBE relaxation of a bulk crystal, in our DFT code (1 atoms): 6 s on 16 vCPUs (AMD EPYC).", "RPBE relaxation of a bulk crystal, in our DFT code (1 atoms): 5 s on 8 vCPUs (AMD EPYC).", "RPBE single point, in our DFT code, 2 runs (77 to 87 atoms): 768 to 837 s each on 16 vCPUs (AMD EPYC).", "r²SCAN single point, in our DFT code (87 atoms): 1,358 s on 16 vCPUs (AMD EPYC).", "PBEsol single point, in our DFT code (87 atoms): 1,291 s on 16 vCPUs (Intel Xeon).", "PBEsol single point, in our DFT code (164 atoms): 64 s on one H100.", "RPBE single point, in our DFT code, in which at least one calculation stopped for want of memory: 1,262 s on 32 vCPUs (AMD EPYC 9755).", "RPBE single point, in our DFT code (164 atoms): 77 s on one H100.", "r²SCAN transmission in our DFT code, 3 runs (323 to 324 atoms): 236 to 251 s each on one H100.", "PBEsol transmission in our DFT code (324 atoms): 223 s on one H100.", "LAK transmission in our DFT code (324 atoms): 270 s on one H100.", "transmission in our DFT code, with no result as it ran out of memory: 214 s on one H100.", "PBEsol+SOC transmission in our DFT code, in which at least one calculation stopped for want of memory: 10 s on 32 vCPUs (Intel Xeon).", "PBEsol+SOC transmission in our DFT code (324 atoms): 2,421 s on one H100."]}